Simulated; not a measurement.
{"formula": "Cs2AgPuCl6", "space_group": "Fm-3m", "property": "relaxed structure and formation energy", "method": {"name": "r²SCAN+U (U = 1 eV on Pu)", "program": "dft", "known_error": "On 18 oxides and halides of Np and Pu in our tests, each left out of the fit of its elements' energies, it missed measured formation enthalpies by 0.04 eV per atom on average, but, partly against estimated enthalpies, it put some halides 0.05 to 0.27 too low."}, "notes": ["A learned potential took the relaxation's first steps, and DFT finished it. No distortion of lower symmetry was looked for, except any that an order of spins or orbitals brings, so the crystal may be unstable against one.", "The values with spin–orbit coupling rest on a further run, with no atom moved and the spins started along c. All the others leave it out.", "The hull is built from a list of measured and predicted phases of these elements, in the same method. Most of those were relaxed by a learned potential and then loosely by DFT, which in a few left the potential's cell as it was.", "The energies of the metals with a U, and of O₂, F₂ and Cl₂, each have a shift that is fitted to measured formation enthalpies.", "The density takes Pu's mass number as 244.", "The formation energy is relative to bcc Cs, fcc Ag, Pu's fitted energy and Cl₂'s fitted energy.", "Our list of phases has no other structure of this formula, so none was compared.", "The moments on plutonium are the spins alone, without the orbital moment, which opposes the spin and is usually as large or larger. The real moments on plutonium, and their order, may be quite different, or they may vanish. With five 5f electrons plutonium's real moment is about 1 μB at most, and with six it is zero, so a larger spin here doesn't mean a larger real moment.", "Plutonium has no stable isotope, so this crystal is radioactive.", "The formation energy isn't corrected for spin–orbit coupling.", "In our tests on NpO₂ and PuO₂, the gap in r²SCAN+U was 0.9 to 1.4 eV too narrow (against the measured gaps in McCleskey et al., J. Appl. Phys. 113, 013515, 2013).", "With spin–orbit coupling a gap in r²SCAN+U is usually too narrow, so it needn't be nearer the real one than the gap without.", "r²SCAN+U can choose the wrong magnetic order, or give one to a crystal that really has none."], "caution": "Some of these results are doubtful; see the notes after them.", "structure": {"cell": {"a": 10.87}, "sites": [["Cs", "8c", 0.25, 0.25, 0.25], ["Ag", "4a", 0, 0, 0], ["Pu", "4b", 0.5, 0.5, 0.5], ["Cl", "24e", 0.2505, 0, 0]], "relaxed_in": "r²SCAN+U (U = 1 eV on Pu)", "before_relaxation": {"source": "a calculated one from the Open Quantum Materials Database", "space_group": "Fm-3m", "cell": {"a": 10.869}, "sites": [["Cs", "8c", 0.25, 0.25, 0.25], ["Ag", "4a", 0, 0, 0], ["Pu", "4b", 0.5, 0.5, 0.5], ["Cl", "24e", 0.2518, 0, 0]]}}, "values": {"formation_energy_eV_per_atom": -2.068, "energy_above_hull_meV_per_atom": 0, "band_gap_eV": 2.0, "gap_is_direct": true, "least_direct_gap_eV": 2.0, "density_g_per_cm3": 4.29, "volume_Å3_per_atom": 32.11, "magnetic_order": "ferromagnetic", "kind_of_order_is_decided_in_this_method": false, "net_moment_μB_per_formula_unit": 5.0, "band_gap_with_spin_orbit_eV": 1.74, "dimensions_of_bonding": 3, "is_polar": false, "nearest_neighbours_Å": {"Pu–Cl": 2.71, "Ag–Cl": 2.72, "Cs–Cl": 3.84}, "neighbours": {"Cs": "12 Cl at 3.84 Å [CsCl₁₂ cuboctahedron]", "Ag": "6 Cl at 2.72 Å [AgCl₆ octahedron]", "Pu": "6 Cl at 2.71 Å [PuCl₆ octahedron]", "Cl": "1 Pu at 2.71 Å, 1 Ag at 2.72 Å and 4 Cs at 3.84 Å"}, "lowest_mixture_of_other_formulas": [{"formula": "Cs3PuCl6", "space_group": "C2/c", "share_of_atoms": 0.667, "formation_energy_eV_per_atom": -2.399, "structure_is_by_analogy": true}, {"formula": "AgCl", "space_group": "Fm-3m", "share_of_atoms": 0.2, "formation_energy_eV_per_atom": -0.63, "structure_is_from": "the Materials Project"}, {"formula": "PuCl3", "space_group": "P6_3/m", "share_of_atoms": 0.133, "formation_energy_eV_per_atom": -2.461, "structure_is_from": "the Materials Project"}], "energy_above_that_mixture_meV_per_atom": -15}, "notes_on_the_results": {"notes": ["Through its 6 Cl, Ag shares corners with 6 Pu. Through its 6 Cl, Pu shares corners with 6 Ag. That count leaves out Cs.", "The magnetic order is undecided, since the lowest states are too close to rank with confidence. The spins lie 7.7 Å or more apart and hardly couple, so they would be paramagnetic at all but the lowest temperatures.", "An order of the f orbitals shifts atoms by up to 0.02 Å, which is averaged out in the structure that is given.", "Occupations of the f shells' natural orbitals, out of 1 for each spin, with U = 1 eV on Pu: Pu, majority 1.00, 0.99 × 4, 0.07 × 2 and minority 0.04 × 3, 0.02 × 3, 0.00. These 5f orbitals are found without spin–orbit coupling, which would mix them, so the real states are combinations of them.", "The electrons with a U may settle in several states, and this is the lowest that a search found in this cell. The orbitals with a U have less symmetry than the starting structure, and the atoms were free to follow.", "The band gap is direct, at a point near k = (0.53, 0.53, 0). Both edges of the gap belong to the majority spin. The valence bands are as high at W, to within 0.01 eV. Here k is in the reciprocal axes of the conventional cell."]}, "run_times": {"relaxation_and_ground_state": ["The learned potential PET-OMat, first guess at the structure, which DFT may not use (10 atoms): 8 s on 4 vCPUs (Intel Xeon).", "r²SCAN+U single point, 14 runs (spin-polarised): from 22 s (10 atoms, 16 k-points, light settings) to 78 s (20 atoms, 3×3×3 k-mesh, light settings) on 4 vCPUs (Intel Xeon), summing to 9.9 min.", "r²SCAN+U single point (20 atoms, 32 k-points, spin-polarised, light settings): 33 s on 16 vCPUs (Intel Xeon).", "r²SCAN+U search for the lowest filling of the orbitals, 3 runs (10 atoms, 2×2×2 k-mesh, spin-polarised, light settings): 23 s to 2.2 min each on 4 vCPUs (Intel Xeon), summing to 4.0 min.", "r²SCAN+U relaxation, 3 runs (10 atoms, 3×3×3 k-mesh, spin-polarised): from 2.1 min (7 steps) to 2.5 min (8 steps) on 4 vCPUs (Intel Xeon), summing to 6.9 min.", "r²SCAN+U relaxation, 3 runs (spin-polarised, 2 steps): from 30 s (10 atoms, 5×5×5 k-mesh) to 1.8 min (20 atoms, 64 k-points) on 16 vCPUs (Intel Xeon), summing to 3.0 min.", "r²SCAN+U single point with band energies, 2 runs (10 atoms, 128 k-points, spin-polarised): 11 s (bands at 37 k-points) and 11 s (bands at 27 k-points) on 16 vCPUs (AMD EPYC).", "r²SCAN+U single point with band energies (10 atoms, 3×3×3 k-mesh, bands at 16 k-points, spin-polarised): 59 s on 4 vCPUs (Intel Xeon).", "r²SCAN+U+SOC single point with band energies, 2 runs (10 atoms, 3×3×3 k-mesh): 99 s (bands at 16 k-points) and 4.5 min (with a search for the band edges over many further k-points) on 16 vCPUs (Intel Xeon).", "Together these used 4.2 vCPU-hours."]}}